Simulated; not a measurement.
{"formula": "SbS2", "space_group": "C2/m", "property": "point defect", "of": {"defect": "S vacancy", "site": ["S", "4i", 0.4944, 0, 0.6824]}, "method": {"name": "HSE06 supercell at one k-point, with the atoms held where r²SCAN+rVV10 left them after a search in PBEsol, and corrected for its size", "program": "VASP 6.6.1, with our DFT code for the band gap and the permittivities, and pydefect 0.10.1 for the correction", "known_error": "Seven anion vacancies' levels were 0.5 eV from measured ones on average."}, "notes": ["VASP then ran HSE06 on four of the defect's structures and on the perfect cell, with the atoms held. Those are the states that were stable in r²SCAN or might become so, and the hybrid hasn't tested any other charge. The valence-band top is the perfect cell's highest level, moved by r²SCAN's step from its k-point to the true top, and the gap of 1.3 eV is HSE06's by our DFT code. These values leave out spin–orbit coupling, which hardly changes the ground state's gap.", "The remaining notes are on the crystal's structure and ground state.", "Without spin–orbit coupling, a narrow gap in r²SCAN+rVV10 of a compound of Sb, Te, Hg or Tl can be too wide as well as too narrow."], "caution": "Some of these results are doubtful; see the notes after them.", "values": {"host_band_gap_eV": 1.35, "stable_charges": null, "transition_levels": [{"charges": "+1/0", "above_valence_band_eV": null, "below_conduction_band_eV": null}, {"charges": "0/-2", "above_valence_band_eV": null, "below_conduction_band_eV": null}]}, "structure": {"cell": {"a": 13.69, "b": 3.926, "c": 5.507, "beta": 109.3}, "sites": [["Sb", "4i", 0.1413, 0, 0.2554], ["S", "4i", 0.2185, 0, 0.7258], ["S", "4i", 0.4944, 0, 0.6824]], "relaxed_in": "r²SCAN+rVV10", "starting_structure": "a calculated one from the Alexandria database"}, "ground_state": {"method": "r²SCAN+rVV10", "program": "our DFT code", "energy_above_hull_meV_per_atom": 27, "magnetic_order": "none"}, "notes_on_the_results": {"notes": ["Charges from +2 to −2 were calculated, in a supercell of 48 atoms whose images lie 9.6 Å apart. There, at one mean-value k-point, away from Γ, VASP relaxed nine defect structures with PBEsol, and then, with r²SCAN+rVV10, the best at each charge that the defect held. A relaxation stops, often at its first step in the second functional, once it is predicted to gain under 4 meV more in the first or 8 meV in the second, and that gain is counted. One that runs out of steps may have up to 50 meV left. The size correction (after Kumagai and Oba) uses a static permittivity of 11 to over 200 by axis. Of two sites it is on the one that is lowest at a charge of 0, by 0.80 eV in PBEsol. Its other charges were started only there, and on another site its levels may differ.", "A carrier is widely spread in the hybrid. In so small a cell its exchange with itself and the size correction then make its level too deep, so that isn't settled.", "A charge of +2 isn't counted, since its last carriers are probably the band's own, which only so small a cell holds near the defect.", "As the Fermi level rises through the gap, the defect's charge seems to go from +2 to +1, then 0, then −2. (+2/+1) isn't settled, and came out 0.06 eV above the valence-band top and 1.28 eV below the conduction-band bottom. (+1/0) isn't settled, and came out 0.06 eV above the valence-band top and 1.28 eV below the conduction-band bottom. (0/−2) isn't settled: at a charge of −1, its hole might trap itself in so polar a crystal, and no distortion that would trap it was calculated. Whatever that state's energy, the charges 0 and −2 cross 0.79 eV above the valence-band top and 0.56 eV below the conduction-band bottom. The charge of 0 may not be stable at all, since the state at a charge of −1 may lie lower.", "Counting from the valence-band top, the study from r²SCAN+rVV10's energies, in the same gap, has (+1/0) at 0.21 eV; (0/−2) unsettled at 0.70 eV.", "At a charge of 0, its nearest S (at first 2.06 Å away) moves by under 0.05 Å on average. At a charge of +1, with one unpaired electron, its nearest S (at first 2.06 Å away) moves about 0.15 Å outwards. At a charge of −2, its nearest S (at first 2.06 Å away) moves by under 0.05 Å on average. At a charge of +2, its nearest S (at first 2.06 Å away) moves about 0.2 Å outwards.", "At a charge of +2 a carrier has a wide orbital, which in so small a cell gains up to 0.12 eV too much by exchange with itself, so it may be bound that much less.", "That near the valence-band top, and at so high a charge, (+2/+1) may not lie in the gap at all, given the error of the correction for the cell's size.", "The remaining notes are on the crystal's structure and ground state.", "Another structure of this formula, one built by analogy with a form of BiS₂, in space group C2/m too but with its atoms arranged differently, lies 20 meV per atom below the crystal."]}, "run_times": {"this_property": ["Our DFT code, r²SCAN single point, 2 runs (6 atoms): 7 s (64 k-points) and 15 s (315 k-points) on 4 vCPUs (AMD EPYC).", "Our DFT code, r²SCAN single point with band energies, 3 runs (6 atoms, 64 k-points): from 7 s (bands at 10 k-points) to 14 s (bands at 113 k-points) on 4 vCPUs (AMD EPYC), summing to 28 s.", "Our DFT code, HSE06 single point with band energies (6 atoms, 135 k-points, bands at 8 k-points): 99 s on 16 vCPUs (AMD EPYC).", "Our DFT code, r²SCAN single point with band energies (6 atoms, 144 k-points, bands at 4 k-points): 9 s on 4 vCPUs (AMD EPYC).", "Our DFT code, r²SCAN DFPT Γ-point phonons, permittivity and Born charges with their ground state (6 atoms, 200 k-points, 968-point k-mesh for the density and further k-points of its own for the field's response): 69 s on 16 vCPUs (AMD EPYC).", "Our DFT code, r²SCAN DFPT Γ-point phonons with their ground state (6 atoms, 648 k-points): 31 s on 16 vCPUs (AMD EPYC).", "pydefect, finite-size charge corrections, 13 runs: 2 to 3 s each on 4 vCPUs (AMD EPYC), summing to 36 s.", "Its runs, timed or not, include those on the perfect crystal, and the semilocal search for the defect's structures."]}}